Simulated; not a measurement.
{"formula": "K4Ce3PmS8", "space_group": "R-3m", "property": "relaxed structure and formation energy", "method": {"name": "r²SCAN+rVV10", "program": "our DFT code", "known_error": "On compounds with a large volume per atom in our tests, it missed measured formation enthalpies by 0.06 eV per atom and volumes by 1.7% on average. Its competing phases and elements may have used any of our builds. Put on one zero, their energies agreed within 0.13 meV per atom in nine of ten, but about one magnetic run in fifty ended in another state."}, "notes": ["A learned potential took the relaxation's first steps, and DFT finished it. No distortion of lower symmetry was looked for, except any that an order of spins or orbitals brings, so the crystal may be unstable against one.", "The hull is built from a list of measured and predicted phases of these elements, in the same method. Most of those were relaxed by a learned potential and then loosely by DFT, which in a few left the potential's cell as it was.", "The density takes Pm's mass number as 145.", "A label such as K1 counts that element's sites, in the structure's order.", "The formation energy is relative to bcc K, fcc Ce, double hcp Pm and orthorhombic S₈.", "Our list of phases has no other structure of this formula, so none was compared.", "Pm is calculated as trivalent, with its 4f electrons held in the core, so their moment and levels are left out. Its PAW file is pslibrary's, regenerated with an added f projector that was set by agreement with VASP.", "Holding 4f in the core leaves false steps in formation energy from one lanthanide to the next. The energy above the hull mostly cancels these steps. r²SCAN leaves the 4f electron of trivalent Ce at the Fermi level, which can make an insulator a metal. A partly filled 4f shell has several states in r²SCAN, and a calculation can end in one that is up to 0.1 eV per atom above the lowest. A frozen 4f shell overstates the lanthanides' contraction. In our r²SCAN tests against measured cells, insulators' volumes were typically 2% too large with Pr or Nd and 1 to 2% too small with Dy to Tm, against 0.5% too large with Y, La or Lu.", "Promethium has no stable isotope, so this crystal is radioactive.", "Beside the open 4f shell of trivalent Ce, Eu or Yb, the gap in r²SCAN+rVV10 usually opens at the 4f levels, and was 4 to 8 times too narrow in our tests on five oxides.", "r²SCAN+rVV10 can choose the wrong magnetic order, or give one to a crystal that really has none.", "The moment on Ce is the spin alone, without the orbital moment, which opposes the spin and is usually larger."], "caution": "Some of these results are doubtful; see the notes after them.", "structure": {"cell": {"a": 8.399, "c": 21.789}, "sites": [["K", "3a", 0, 0, 0], ["K", "9e", 0.5, 0, 0], ["Ce", "9d", 0.5, 0, 0.5], ["Pm", "3b", 0, 0, 0.5], ["S", "6c", 0, 0, 0.2369], ["S", "18h", 0.1653, 0.8347, 0.5699]], "relaxed_in": "r²SCAN+rVV10", "before_relaxation": {"source": "a calculated one from the Alexandria database", "space_group": "R-3m", "cell": {"a": 8.409, "c": 22.101}, "sites": [["K", "3a", 0, 0, 0], ["K", "9e", 0.5, 0, 0], ["Ce", "9d", 0.5, 0, 0.5], ["Pm", "3b", 0, 0, 0.5], ["S", "6c", 0, 0, 0.2354], ["S", "18h", 0.1661, 0.8339, 0.5687]]}}, "values": {"formation_energy_eV_per_atom": -2.149, "energy_above_hull_meV_per_atom": 0, "band_gap_eV": 0.74, "density_g_per_cm3": 3.66, "volume_Å3_per_atom": 27.73, "magnetic_order_without_the_4f_moments_of_Pm": "ferromagnetic", "kind_of_order_is_decided_in_this_method": false, "net_moment_without_the_4f_moments_of_Pm_μB_per_formula_unit": 3.0, "dimensions_of_bonding": 3, "is_polar": false, "nearest_neighbours_Å": {"Pm–S": 2.85, "Ce–S": 2.87, "K–S": 3.21}, "neighbours": {"K1": "6 S at 3.23 Å [KS₆ octahedron, angles 82 to 98°]", "K2": "6 S at 3.21 Å [KS₆ octahedron, angles 81 to 99°]", "Ce": "6 S at 2.87 Å [CeS₆ octahedron, angles 85 to 95°]", "Pm": "6 S at 2.85 Å [PmS₆ octahedron, angles 86 to 94°]", "S1": "3 Ce at 2.87 Å and 3 K at 3.21 Å", "S2": "1 Pm at 2.85 Å, 2 Ce at 2.87 Å and 3 K (2 at 3.21 and 1 at 3.23 Å)"}, "lowest_mixture_of_other_formulas": [{"formula": "KCeS2", "space_group": "R-3m", "share_of_atoms": 0.75, "formation_energy_eV_per_atom": -2.144, "structure_is_from": "the Materials Project"}, {"formula": "KPmS2", "space_group": "R-3m", "share_of_atoms": 0.25, "formation_energy_eV_per_atom": -2.164, "structure_is_by_analogy": true}], "energy_above_that_mixture_meV_per_atom": 0}, "notes_on_the_results": {"notes": ["Through its 6 S, Ce shares edges with 4 Ce and 2 Pm. Through its 6 S, Pm shares edges with 6 Ce. That count leaves out K.", "The magnetic order is undecided, since the lowest states are too close to rank with confidence.", "Whether the band gap is direct is left open, since the calculated cell is nearly 4 copies of a smaller one, whose bands it folds together."]}, "run_times": {"relaxation_and_ground_state": ["The learned potential PET-OMat, first guess at the structure, which DFT may not use (16 atoms): 8 s on 4 vCPUs (AMD EPYC).", "Our DFT code, r²SCAN+rVV10 single point, 3 runs (16 atoms): from 6 s (50 k-points, light settings) to 13 s (3×3×3 k-mesh, spin-polarised) on 4 vCPUs (AMD EPYC), summing to 30 s.", "Our DFT code, r²SCAN+rVV10 single point, 8 runs (spin-polarised): from 6 s (16 atoms, 4×4×4 k-mesh, light settings) to 20 s (32 atoms, 32 k-points, light settings) on 16 vCPUs (AMD EPYC), summing to 93 s.", "Our DFT code, r²SCAN+rVV10 relaxation (16 atoms, 50 k-points, spin-polarised, 4 steps): 9 s on 16 vCPUs (AMD EPYC).", "Our DFT code, r²SCAN+rVV10 single point, 2 runs (spin-polarised, light settings): 24 s (16 atoms, 50 k-points) and 55 s (32 atoms, 25 k-points) on 16 vCPUs (AMD EPYC).", "Our DFT code, r²SCAN+rVV10 single point with band energies, 2 runs (16 atoms, 98 k-points, spin-polarised): 10 s (bands at 22 k-points) and 14 s (bands at 50 k-points) on 16 vCPUs (AMD EPYC).", "Together these used 57 vCPU-minutes."]}}